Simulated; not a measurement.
{"formula": "BaLa3Au4", "space_group": "Pm", "property": "orbital make-up of the electronic states", "method": {"name": "r²SCAN, with Löwdin's projections of the states", "program": "our DFT code", "known_error": "In our tests on 61 crystals, our DFT code and VASP agreed within 0.05 eV on a centre and 1 point on a share nine times in ten, but another choice of orbitals often changes a share by 10 to 60% of itself, and typically moves a centre by 0.1 eV, or by 0.3 for an early metal's d and 0.7 for a metal's p."}, "notes": ["Our DFT code projects the states on free atoms' orbitals, made orthogonal by Löwdin's method, and our own script averages over energy, so counts and shares are approximate.", "A shell's centre is the mean energy of the middle 80% of its filled states, over all its element's atoms, and its marks are the means around their 10% and 90% points. Its count includes its share of the bonds, so a formally empty shell has one too.", "Energies are from the Fermi level, and states are counted down to −12 eV, or −17 for Ba 5p and La 5d. A shell may have gaps between its marks, so its centre is a mean and needn't be a level. Weight in a distant band can pull a mark far out, and the centre too.", "Densities of states are of both spins, and are converged to about 5%, except beside narrow peaks and in dips. Those at the Fermi level are averaged over about 0.1 eV, so beside a steep edge they take in its tail.", "The rest of the states lies in shells that aren't named, such as most elements' outer s, or in no orbital, as between the atoms. Most metals' empty p shells aren't projected on, so their neighbours' counts and shares take in part of that weight.", "The empty d shell of Ba is projected on for the shares, and not for the counts.", "The d shells of Ba and La are wide enough to take in part of the neighbours' states, so their weight in the filled states and at the Fermi level can be too high.", "The f shell of La is empty in the free atom, so its count is mixed in from other states, and its weight in the filled states and at the Fermi level depends much on the projection.", "These states are calculated without spin–orbit coupling, which would split Au 5d and Ba 5p."], "structure": {"cell": {"a": 6.022, "b": 4.936, "c": 7.757, "beta": 93.14}, "sites": [["Ba", "1a", 0, 0, 0], ["La", "1a", 0.2012, 0, 0.4943], ["La", "1b", 0.495, 0.5, 0.1253], ["La", "1b", 0.7025, 0.5, 0.6163], ["Au", "1a", 0.4971, 0, 0.8409], ["Au", "1a", 0.68, 0, 0.3574], ["Au", "1b", 0, 0.5, 0.2896], ["Au", "1b", 0.2116, 0.5, 0.7503]], "relaxed_in": "r²SCAN", "starting_structure": "a calculated one from the Open Quantum Materials Database"}, "values": {"filled_shells": {"Ba 5p": {"electrons_per_atom": 5.9, "centre_eV": -13.89, "lower_mark_eV": -14.0, "upper_mark_eV": -13.5}, "La 5d": {"electrons_per_atom": 2.3, "centre_eV": -2.17, "lower_mark_eV": -5.5, "upper_mark_eV": -0.2}, "La 4f": {"electrons_per_atom": 0.2, "centre_eV": -2.3, "lower_mark_eV": -5.3, "upper_mark_eV": -0.1}, "Au 5d": {"electrons_per_atom": 9.6, "centre_eV": -4.91, "lower_mark_eV": -5.6, "upper_mark_eV": -4.2}}, "states_at_the_fermi_level_per_eV_per_atom": 0.91, "mean_states_per_eV_per_atom_in_ranges_from_the_fermi_level": {"−1.5 to 0 eV": 0.57, "−0.3 to 0 eV": 0.84, "0 to 0.3 eV": 0.75, "0 to 1.5 eV": 1.22}, "shares_at_the_fermi_level_percent": {"La 5d": 55, "Ba 5d": 13, "La 4f": 6, "Au 5d": 3, "the rest": 23}, "states_at_the_fermi_level_per_eV_per_atom_of_its_element": {"Ba 5d": 0.93, "La 5d": 1.33, "La 4f": 0.15, "Au 5d": 0.058}}, "ground_state": {"method": "r²SCAN", "program": "our DFT code", "energy_above_hull_meV_per_atom": 36, "magnetic_order": "none"}, "notes_on_the_results": {"notes": ["Within 1.5 eV of the Fermi level the density of states, per eV and atom and averaged over about 0.1 eV, is highest (2.00) at the upper end of that range. Within 1.5 eV of the Fermi level it is lowest (0.11) at the lower end of that range."]}, "run_times": {"this_property": ["Our DFT code, r²SCAN single point with density of states, 2 runs (8 atoms, 210 k-points, 1,287-point k-mesh for the density of states): 66 to 68 s each on 16 vCPUs (AMD EPYC).", "Of these, the runs added for the analysis of the shells (methods run: r²SCAN) used 18 vCPU-minutes.", "Of these, the runs added for the analysis of the Fermi level (methods run: r²SCAN) used 18 vCPU-minutes.", "A calculation may also rest on runs that weren't added for it."]}}